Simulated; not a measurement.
{"formula": "YRuF6", "space_group": "R-3", "property": "band gap", "method": {"name": "HSE06, without phonons or spin–orbit coupling", "program": "dft", "known_error": "In our one test on a magnet of a 4d or 5d metal HSE06's gap was about 2 eV wider than the measured one, and in 44 magnetic insulators of 3d metals it missed by 0.7 eV on average."}, "notes": ["The least direct gap is taken within one spin.", "HSE06's band edges were sought on its k-mesh, at points where the ground state's bands lie at or near their edges, and where its own levels pointed to a narrower gap. So a place that symmetry doesn't fix is usually taken from those bands, and is only rough.", "Excitations within a partly filled d shell can absorb light far below this gap.", "An atomic sphere holds only a third to three quarters of a 4d or 5d ion's spin.", "Coordinates of k are in the reciprocal axes of the conventional cell.", "The remaining notes are on the crystal's structure and ground state.", "r²SCAN can choose the wrong magnetic order, or give one to a crystal that really has none."], "caution": "The crystal's structure or ground state is in some doubt; see the notes after the results.", "values": {"band_gap_eV": 2.69, "gap_type": "indirect", "valence_top_at": "zone-boundary point k = (0, 0, 1.5)", "conduction_bottom_at": "Γ", "least_direct_gap_eV": 2.81, "least_direct_gap_at": "near k = (0.1, 0.12, 1.16)", "sizes_of_the_largest_moments_within_atomic_spheres_μB": {"Ru": 0.67}}, "structure": {"cell": {"a": 5.408, "c": 14.527}, "sites": [["Y", "3a", 0, 0, 0], ["Ru", "3b", 0, 0, 0.5], ["F", "18f", -0.0511, 0.3002, 0.9133]], "relaxed_in": "r²SCAN", "starting_structure": "a calculated one from the Open Quantum Materials Database"}, "ground_state": {"method": "r²SCAN", "program": "dft", "energy_above_hull_meV_per_atom": 81, "band_gap_eV": 0.77, "magnetic_order": "ferromagnetic", "kind_of_order_is_decided_in_this_method": false}, "notes_on_the_results": {"notes": ["Both edges belong to the minority spin.", "The remaining notes are on the crystal's structure and ground state.", "The magnetic order is undecided, since the lowest states are too close to rank with confidence.", "The gap depends on the order: in r²SCAN and on the same k-points, another state, with opposed spins and no net moment, has a gap that is 0.09 eV wider.", "The ground state leaves out spin–orbit coupling, which is strong on Ru, and can change or remove the moments, and with them the order and any gap."]}, "run_times": {"this_property": ["HSE06 single point with band energies (8 atoms, 4×4×4 k-mesh, bands at 1 k-point, spin-polarised): 14 s on 16 vCPUs (AMD EPYC)."]}}